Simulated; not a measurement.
{"formula": "CoS", "space_group": "P6_3/m", "property": "electric field gradients and quadrupole couplings", "method": {"name": "r²SCAN", "program": "dft", "known_error": "In our tests on 74 crystals, none a known magnet or with a U, 83 quadrupole couplings lay typically 10% from the measured ones, but small ones can be far off, and in four salts with nearly degenerate d orbitals Fe's Mössbauer splittings were mostly 1.6 to 3 times too large."}, "notes": ["The gradients are for atoms at rest. Vzz is the tensor's principal value of largest size. A coupling is the size of eQVzz/h, for the isotope's tabulated quadrupole moment Q (Stone, IAEA, INDC(NDS)-0833, 2021).", "The gradients are those of the magnetic state, whose order, uneven filling of the orbitals or slight distortion can give a site a gradient or an asymmetry that the structure's symmetry forbids. Where it makes a site's atoms differ, the largest is given. An NQR line leaves out the hyperfine field of that order, which would split it.", "The remaining notes are on the crystal's structure and ground state.", "Without a U, r²SCAN can turn an insulating sulfide or selenide with moments into a metal, as r²SCAN did GaV₄S₈ in our tests, though most such metals had no gap in HSE06 either.", "r²SCAN can give a metal moments that are too large, or that the real one lacks, and can choose the wrong order."], "caution": "Some of these results are doubtful; see the notes after them.", "structure": {"cell": {"a": 8.368, "c": 3.682}, "sites": [["Co", "6h", 0.0462, 0.4231, 0.25], ["S", "6h", 0.1028, 0.7092, 0.25]], "relaxed_in": "r²SCAN", "starting_structure": "a calculated one from the Alexandria database"}, "values": {"sites": {"Co": {"Vzz_1e21_V_per_m2": -3.42, "asymmetry": 0.19, "Vzz_axis": "at right angles to c", "isotope": "59Co", "quadrupole_coupling_size_MHz": 34.8, "highest_NQR_line_MHz": 7.42}, "S": {"Vzz_1e21_V_per_m2": -4.11, "asymmetry": 0.42, "isotope": "33S", "quadrupole_coupling_size_MHz": 6.89, "highest_NQR_line_MHz": 3.55}}}, "ground_state": {"method": "r²SCAN", "program": "dft", "energy_above_hull_meV_per_atom": 129, "magnetic_order": "antiferromagnetic"}, "notes_on_the_results": {"notes": ["By Löwdin's projections, Co's d orbitals hold 7.76 electrons, and dxy + dx²−y² − (dxz + dyz)/2 − dz² is −0.16, with z along the axis of Vzz. These counts move charge from anions to cations, so they compare only between sites with like neighbours, and to about 0.03 electron. A positive imbalance makes Vzz more positive, but uneven p orbitals, which aren't counted, often outweigh it.", "At S, a coarser mesh of k-points may change the gradient by up to a quarter, or by 0.04 × 10²¹ V/m² where it is small.", "The remaining notes are on the crystal's structure and ground state.", "The crystal lies 129 meV per atom above another structure of this formula, one from our own calculations in space group F-43m."]}, "run_times": {"this_property": ["r²SCAN single point with electric field gradients, 2 runs (12 atoms, spin-polarised): 57 s (504 k-points) and 1.7 min (1,088 k-points) on 16 vCPUs (AMD EPYC).", "r²SCAN single point (12 atoms, 504 k-points, spin-polarised): 85 s on 16 vCPUs (AMD EPYC).", "Together these used 65 vCPU-minutes."]}}